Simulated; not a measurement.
{"formula": "VSe2", "space_group": "R3m", "property": "relaxed structure and formation energy", "method": {"name": "r²SCAN+rVV10", "program": "dft", "known_error": "On layered crystals in our tests, it missed measured formation enthalpies by 0.08 eV per atom and volumes by 1.9% on average. Its competing phases and elements may have used one too. Put on one zero, their energies agreed within 0.13 meV per atom in nine of ten, but about one magnetic run in fifty ended in another state."}, "notes": ["A learned potential took the relaxation's first steps, and DFT finished it. No distortion of lower symmetry was looked for, except any that an order of spins or orbitals brings, so the crystal may be unstable against one.", "The hull is built from a list of measured and predicted phases of these elements, in the same method. Most of those were relaxed by a learned potential and then loosely by DFT, which in a few left the potential's cell as it was.", "In our tests the cohesive energies of 22 transition metals missed by 0.4 eV per atom on average, and a compound carries its elements' errors in proportion.", "A label such as Se1 counts that element's sites, in the structure's order.", "The formation energy is relative to bcc V and trigonal Se.", "Its gap is called direct or indirect in the zone of the magnetic cell, which is twice as large as the crystal's primitive cell and folds its bands.", "Without a U, the gap in r²SCAN+rVV10 of a compound with moments on an open d shell can be several times too narrow.", "r²SCAN+rVV10 can choose the wrong magnetic order, or give one to a crystal that really has none."], "caution": "Some of these results are doubtful; see the notes after them.", "structure": {"cell": {"a": 3.336, "c": 19.167}, "sites": [["V", "3a", 0, 0, 0], ["Se", "3a", 0, 0, 0.2509], ["Se", "3a", 0, 0, 0.416]], "relaxed_in": "r²SCAN+rVV10", "before_relaxation": {"source": "a guess, made by putting other elements into another crystal's structure, and relaxing or resizing it with learned potentials", "space_group": "R3m", "cell": {"a": 3.346, "c": 22.159}, "sites": [["V", "3a", 0, 0, 0], ["Se", "3a", 0, 0, 0.2618], ["Se", "3a", 0, 0, 0.4048]]}}, "values": {"formation_energy_eV_per_atom": -0.851, "energy_above_hull_meV_per_atom": 5, "cohesive_energy_eV_per_atom": 4.3, "band_gap_eV": 0.33, "gap_is_direct": false, "least_direct_gap_eV": 0.64, "density_g_per_cm3": 5.63, "volume_Å3_per_atom": 20.52, "magnetic_order": "antiferromagnetic", "kind_of_order_is_decided_in_this_method": false, "net_moment_μB_per_formula_unit": 0.0, "dimensions_of_bonding": 2, "is_polar": true, "nearest_neighbours_Å": {"V–Se": 2.49}, "neighbours": {"V": "6 Se at 2.49 Å and 6 V at 3.34 Å [VSe₆ trigonal prism]", "Se1": "3 V at 2.49 Å", "Se2": "3 V at 2.49 Å"}, "lowest_mixture_of_other_formulas": [{"formula": "V5Se8", "space_group": "C2/m", "share_of_atoms": 0.747, "formation_energy_eV_per_atom": -0.987, "structure_is_from": "the Materials Project"}, {"formula": "V2Se9", "space_group": "C2/c", "share_of_atoms": 0.253, "formation_energy_eV_per_atom": -0.471, "structure_is_from": "the Materials Project"}], "energy_above_that_mixture_meV_per_atom": 5}, "notes_on_the_results": {"notes": ["The strongest bonds, judged by their lengths, form layers, and the shortest contact between those is Se–Se at 3.76 Å.", "Another structure of this formula, one built by analogy with a form of TaSe₂, in space group P-6m2, is level with the crystal, and has nearly the same volume.", "Another structure of this formula, one from the Materials Project in space group P-3m1, lies 5 meV per atom above the crystal, which counts as a tie, and has nearly the same volume.", "The magnetic order is undecided, since the lowest states are too close to rank with confidence.", "The gap depends on the order: in r²SCAN+rVV10 and on the same k-points, another state, with a net moment of 1.0 μB per formula unit, has a gap that is 0.11 eV narrower."]}, "run_times": {"relaxation_and_ground_state": ["The learned potential PET-OMat, first guess at the structure, which DFT may not use (3 atoms): 11 s on 4 vCPUs (AMD EPYC).", "r²SCAN+rVV10 single point, 16 runs: from 6 s (3 atoms, 338 k-points, light settings) to 20 s (6 atoms, 196 k-points, spin-polarised, light settings) on 4 vCPUs (AMD EPYC), summing to 3.1 min.", "r²SCAN+rVV10 single point, 5 runs (spin-polarised, light settings): from 10 s (12 atoms, 108 k-points) to 15 s (6 atoms, 392 k-points) on 16 vCPUs (AMD EPYC), summing to 63 s.", "r²SCAN+rVV10 relaxation, 2 runs (3 atoms, 338 k-points, spin-polarised): 10 s (2 steps) and 29 s (8 steps) on 4 vCPUs (AMD EPYC).", "r²SCAN+rVV10 relaxation, 2 runs (spin-polarised, 2 steps): 7 s (3 atoms, 722 k-points) and 7 s (6 atoms, 361 k-points) on 16 vCPUs (AMD EPYC).", "r²SCAN+rVV10 single point with band energies (6 atoms, 361 k-points, bands at 113 k-points, spin-polarised): 12 s on 16 vCPUs (AMD EPYC).", "r²SCAN+rVV10 single point with band energies, 2 runs (6 atoms, 361 k-points, spin-polarised): 19 s (bands at 44 k-points) and 21 s (bands at 37 k-points) on 4 vCPUs (AMD EPYC).", "Together these used 42 vCPU-minutes."]}}